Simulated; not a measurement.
{"formula": "Zr4Ti2Ga3C3", "space_group": "C2/c", "property": "Bader charges", "method": {"name": "r²SCAN, with Bader's analysis of the density", "program": "our DFT code", "known_error": "In our tests on over 100 crystals, our DFT code's and VASP's mean charges of an element differed by 0.01 e in the median, and by about 0.3 e at most, in perchlorates, where our DFT code's match a calculation with all the electrons."}, "notes": ["A Bader charge is not an oxidation state: in a salt it's usually smaller, and in an alloy it also counts how the atoms share the space.", "Our own script averages the atoms' charges, and gives any maximum of the density on a bond between two like atoms of a non-metal or metalloid to those atoms.", "Electrons between the atoms, as in an electride, count as an atom's unless the density has a maximum there."], "values": {"mean_charges_e": {"Zr": 1.66, "Ti": 1.51, "Ga": -1.07, "C": -2.15}, "mean_basin_volumes_Å3": {"Zr": 13.9, "Ti": 9.8, "Ga": 23.6, "C": 14.2}}, "structure": {"cell": {"a": 9.765, "b": 5.635, "c": 14.079, "beta": 103.25}, "sites": [["Zr", "8f", 0.1144, 0.0813, 0.0945], ["Zr", "8f", 0.2179, 0.0842, 0.4056], ["Ti", "8f", 0.0583, 0.4156, 0.921], ["Ga", "4e", 0, 0.8639, 0.25], ["Ga", "8f", 0.1402, 0.4432, 0.2498], ["C", "4c", 0.25, 0.25, 0], ["C", "8f", 0.0812, 0.2565, 0.5]], "relaxed_in": "r²SCAN", "starting_structure": "a calculated one from the Open Quantum Materials Database"}, "ground_state": {"method": "r²SCAN", "program": "our DFT code", "energy_above_hull_meV_per_atom": 38, "magnetic_order": "none"}, "run_times": {"this_property": ["Our DFT code, r²SCAN single point with Bader charges (24 atoms, 243 k-points): 48 s on 16 vCPUs (Intel Xeon)."]}}